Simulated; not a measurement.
{"formula": "Ti5CN4", "space_group": "R-3m", "property": "Raman spectrum", "method": {"name": "harmonic modes at Γ, from force constants by perturbation theory in r²SCAN", "program": "The DFT code, with our own scripts for the modes and their symmetries", "known_error": "In our tests on 8 metals, half of 23 measured Raman lines were met within 2.1%, but three were 13 to 15% off."}, "notes": ["Only a few kinds of bond are examined in naming a mode's motion, so it may also stretch others.", "The lines' areas aren't calculated.", "The k-points can move a metal's low modes far: in our tests a denser mesh raised one by half in one metal, and made a large imaginary one real in another."], "caution": "Some of these results are doubtful; see the notes after them.", "values": {"lines_allowed_by_symmetry": 8, "strongest_line_cm-1": null, "strongest_line_percent_of_area": null, "strongest_line_efficiency_1e-9_per_cm_per_sr": null, "total_efficiency_1e-9_per_cm_per_sr": null, "lines": [{"frequency_cm-1": 152, "symmetry": "Eg", "kinetic_energy_and_motion": "Ti 87%"}, {"frequency_cm-1": 216, "symmetry": "Eg", "kinetic_energy_and_motion": "Ti 99%"}, {"frequency_cm-1": 250, "symmetry": "A1g", "kinetic_energy_and_motion": "Ti 88%"}, {"frequency_cm-1": 377, "symmetry": "A1g", "kinetic_energy_and_motion": "Ti 100%"}, {"frequency_cm-1": 498, "symmetry": "Eg", "kinetic_energy_and_motion": "N 89%; stretches Ti–N"}, {"frequency_cm-1": 533, "symmetry": "Eg", "kinetic_energy_and_motion": "N 97%; stretches Ti–N"}, {"frequency_cm-1": 548, "symmetry": "A1g", "kinetic_energy_and_motion": "N 88%; stretches Ti–N"}, {"frequency_cm-1": 588, "symmetry": "A1g", "kinetic_energy_and_motion": "N 100%; stretches Ti–N"}], "optical_modes_by_where_symmetry_allows_them": {"Raman": "4A1g + 4Eg", "infrared": "5A2u + 5Eu"}}, "structure": {"cell": {"a": 3.007, "c": 36.798}, "sites": [["Ti", "3a", 0, 0, 0], ["Ti", "6c", 0, 0, 0.1998], ["Ti", "6c", 0, 0, 0.3994], ["C", "3b", 0, 0, 0.5], ["N", "6c", 0, 0, 0.0988], ["N", "6c", 0, 0, 0.3001]], "relaxed_in": "r²SCAN", "starting_structure": "a calculated one from the Materials Project"}, "ground_state": {"method": "r²SCAN", "program": "dft", "energy_above_hull_meV_per_atom": 11, "magnetic_order": "none"}, "notes_on_the_results": {"notes": ["In r²SCAN the crystal has no gap, so any laser would be in resonance.", "A separate calculation of its harmonic spectrum, by frozen waves, found no imaginary mode at its own wavevectors."]}, "run_times": {"this_property": ["r²SCAN DFPT Γ-point phonons with their ground state (10 atoms, 1,024 k-points): 18 min on 16 vCPUs (Intel Xeon)."]}}